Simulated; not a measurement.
{"formula": "Cu2PdSe4", "space_group": "Imma", "property": "band gap", "method": {"name": "HSE06, without phonons or spin–orbit coupling", "program": "dft", "known_error": "In our tests HSE06 closed several narrow gaps, of up to 0.3 eV, and an optical one of 0.75 eV. A zero can also be false where the real crystal has a lower symmetry."}, "notes": ["The calculation keeps the crystal's symmetry, so it could miss a gap that needs orbitals or charges to order, or atoms to pair."], "structure": {"cell": {"a": 7.108, "b": 7.322, "c": 10.652}, "sites": [["Cu", "4c", 0.25, 0.25, 0.25], ["Cu", "4e", 0, 0.25, 0.6408], ["Pd", "4a", 0, 0, 0], ["Se", "8h", 0, 0.0189, 0.2362], ["Se", "8i", 0.2429, 0.25, 0.006]], "relaxed_in": "r²SCAN", "starting_structure": "a calculated one from the Alexandria database"}, "values": {"band_gap_eV": 0.0}, "ground_state": {"method": "r²SCAN", "program": "dft", "energy_above_hull_meV_per_atom": 49, "band_gap_eV": 0.0, "magnetic_order": "none"}, "run_times": {"this_property": ["HSE06 single point with band energies (14 atoms, 4×4×4 k-mesh, bands at 6 k-points): 1.7 min on 16 vCPUs (Intel Xeon).", "HSE06 single point (14 atoms, 4×4×4 k-mesh): 42 s on 16 vCPUs (AMD EPYC).", "Together these used 38 vCPU-minutes."]}}